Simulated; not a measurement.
{"formula": "RbSb2(PO4)(SO4)2", "space_group": "P-1", "property": "Seebeck coefficient against doping and temperature", "of": {"carriers": "holes"}, "method": {"name": "Boltzmann equation at a constant relaxation time, on r²SCAN's bands with spin–orbit coupling", "program": "The DFT code and BoltzTraP2 26.3.1", "known_error": "In our only tests with gaps over 1 eV in r²SCAN, on three oxides and TiCoSb, whose gaps reach 2.2 eV, it fell short of all 14 measured coefficients, typically by a third. Our checks add no k-points between the lines that a note describes, so a value can occasionally be off by several times what they show, above all where many bands cross near an edge, as in a supercell."}, "notes": ["Each mass is that of one parabolic band with as many holes and the same conductivity or Seebeck coefficient.", "The values without an axis are for grains of all orientations side by side. In so low a symmetry the axes are the conductivity's principal ones, which are found anew at each doping and temperature.", "While one sign of carrier conducts, the coefficient depends on how the relaxation time changes with energy, and not on its length. The second set of values has scattering in proportion to the density of states, which in doped crystals missed measurements by more, nearly always falling short, and sometimes had the wrong sign.", "The highest power factor is sought among the dopings of 10¹⁷ to 10²¹ per cm³ that give the coefficient the carriers' own sign, and leave the Fermi level within 0.5 eV of the gap.", "Doping only moves the Fermi level in the static crystal's bands, which is crude at 10²¹ per cm³. Phonon drag and polarons are left out, and whether the crystal can be so doped or so heated isn't calculated.", "The remaining notes are on the crystal's structure and ground state.", "The gap in r²SCAN is typically 20 to 30% too narrow, by our tests."], "values": {"net_doping_per_cm3": [1e+18, 1e+19, 1e+20, 1e+21], "seebeck_coefficient_microvolt_per_K": {"300 K": [706, 507, 309, 113], "600 K": [755, 556, 358, 158], "900 K": [782, 584, 385, 186]}, "seebeck_coefficient_with_scattering_by_density_of_states_microvolt_per_K": {"300 K": [669, 471, 277, 110], "600 K": [765, 567, 370, 183], "900 K": [801, 603, 405, 208]}, "seebeck_coefficient_by_axis_microvolt_per_K": {"best conducting": {"300 K": [707, 509, 311, 112], "600 K": [751, 552, 354, 152], "900 K": [775, 576, 378, 177]}, "second": {"300 K": [681, 483, 285, 82], "600 K": [738, 540, 344, 197], "900 K": [832, 634, 436, 240]}, "third": {"300 K": [748, 550, 354, 173], "600 K": [807, 608, 407, 150], "900 K": [764, 565, 365, 158]}}, "conductivity_over_relaxation_time_1e18_per_ohm_m_s": {"300 K": [0.007, 0.07, 0.68, 5.7], "600 K": [0.0049, 0.049, 0.48, 4.3], "900 K": [0.004, 0.04, 0.4, 3.6]}, "conductivity_over_relaxation_time_by_axis_1e18_per_ohm_m_s": {"best conducting": {"300 K": [0.016, 0.16, 1.6, 13], "600 K": [0.011, 0.11, 1.1, 9.8], "900 K": [0.009, 0.09, 0.89, 8.0]}, "second": {"300 K": [0.0034, 0.034, 0.33, 2.4], "600 K": [0.002, 0.02, 0.19, 1.7], "900 K": [0.0018, 0.018, 0.18, 1.8]}, "third": {"300 K": [0.0013, 0.013, 0.13, 1.3], "600 K": [0.0015, 0.015, 0.15, 1.3], "900 K": [0.0013, 0.013, 0.12, 1.1]}}, "fermi_level_below_the_valence_band_top_eV": {"300 K": [-0.16, -0.1, -0.04, 0.04], "600 K": [-0.36, -0.24, -0.12, 0.01], "900 K": [-0.58, -0.4, -0.22, -0.03]}, "conductivity_mass_in_electron_masses": {"300 K": [4.0, 4.0, 4.1, 4.9], "600 K": [5.7, 5.7, 5.8, 6.6], "900 K": [7.0, 7.1, 7.1, 7.8]}, "seebeck_mass_in_electron_masses": {"300 K": [5.2, 5.2, 5.1, 4.2], "600 K": [3.8, 3.8, 3.7, 3.3], "900 K": [3.1, 3.1, 3.1, 2.8]}, "highest_power_factor_over_relaxation_time_1e10_W_per_m_K2_s": {"300 K": 9.4, "600 K": 11, "900 K": 12}, "doping_at_that_power_factor_per_cm3": {"300 K": 4e+20, "600 K": 7e+20, "900 K": 9e+20}, "seebeck_coefficient_at_that_power_factor_microvolt_per_K": {"300 K": 185, "600 K": 191, "900 K": 192}, "gap_of_these_bands_eV": 4.65}, "structure": {"cell": {"a": 5.193, "b": 7.995, "c": 12.93, "alpha": 82.2, "beta": 87.72, "gamma": 86.86}, "sites": [["Rb", "2i", 0.2247, 0.3336, 0.1461], ["Sb", "2i", 0.2798, 0.2352, 0.4627], ["Sb", "2i", 0.3072, 0.1939, 0.8244], ["P", "2i", 0.2338, 0.5332, 0.6397], ["S", "2i", 0.2086, 0.8882, 0.3444], ["S", "2i", 0.2409, 0.7887, 0.0292], ["O", "2i", 0.0035, 0.6983, 0.0701], ["O", "2i", 0.0126, 0.3503, 0.3633], ["O", "2i", 0.0652, 0.1066, 0.6824], ["O", "2i", 0.2123, 0.4244, 0.7474], ["O", "2i", 0.2298, 0.83, 0.4573], ["O", "2i", 0.2439, 0.954, 0.0646], ["O", "2i", 0.2493, 0.435, 0.5469], ["O", "2i", 0.266, 0.788, 0.9172], ["O", "2i", 0.3191, 0.0556, 0.317], ["O", "2i", 0.3577, 0.7637, 0.2849], ["O", "2i", 0.4685, 0.6783, 0.0795], ["O", "2i", 0.4745, 0.637, 0.6409]], "relaxed_in": "r²SCAN", "starting_structure": "a calculated one from the Materials Project"}, "ground_state": {"method": "r²SCAN", "program": "dft", "energy_above_hull_meV_per_atom": 0, "magnetic_order": "none"}, "notes_on_the_results": {"notes": ["The bands have a gap of 4.65 eV, against a gap of 4.72 eV without spin–orbit coupling.", "The sums count the calculated bands' states within 1.2 eV of the band edges, with BoltzTraP2's limit on the Fermi function's argument (fd._FD_XMAX) set to 60. For the second set, our script finds the mean squared velocity at each energy in bins of 0.005 meV, on up to eight randomly shifted k-meshes.", "BoltzTraP2 interpolated the bands from 604 k-points that symmetry leaves distinct, and misses further points near the edges by about 1 meV. The crystal's lattice planes lie up to 12.8 Å apart, so each k-point near a band edge was put on a line of 12 across the zone, at right angles to those planes. As a check, the sums were repeated with lines of half as many, and with a Fourier series that is smoother from one line to the next, each time with other random shifts. That changes the given tables of Seebeck coefficients and conductivities by 4% or less, with a coefficient's size taken as at least 86 μV/K and at most 500."]}, "run_times": {"this_property": ["r²SCAN+SOC single point with band energies, 4 runs (36 atoms, 24 k-points): from 69 s (bands at 43 k-points) to 2.9 min (bands at 107 k-points) on 16 vCPUs (Intel Xeon), summing to 8.2 min.", "r²SCAN+SOC single point with band energies, 3 runs (36 atoms, 24 k-points): from 4.4 min to 5.8 min (both of those: bands at 124 k-points) on 16 vCPUs (Intel Xeon), summing to 16 min.", "BoltzTraP2, band interpolation and Boltzmann transport, 3 runs (36 atoms, 22 bands): from 26 s to 38 s (both of those: 604 irreducible k-points) on 4 vCPUs (Intel Xeon), summing to 93 s.", "Together these used 6.5 vCPU-hours."]}}